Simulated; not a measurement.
{"formula": "SrMn3(CO3)4", "space_group": "R32", "property": "phonon spectrum", "method": {"name": "harmonic phonons by finite displacements in r²SCAN+U", "program": "Our DFT code for the forces and phonopy 4.13 for the interpolation, with our own scripts for the force constants and sums", "known_error": "In our tests of r²SCAN, 11 of 136 crystals with a measured structure had an imaginary mode, and in 7 crystals whose lowest mode was at 20i to 73i cm⁻¹, VASP's lay within 9 cm⁻¹ of it."}, "notes": ["The force constants are from frozen waves at 6 distinct wavevectors, on a superlattice that is at least 12 Å across.", "Its magnetic state has less symmetry than its space group, as has any distortion that comes with it, which can split modes, and where it makes two kinds of one named point, the softer is listed.", "The LO–TO splitting is from Born charges and ε∞ found by perturbation theory in our DFT code with PBEsol+U, on the crystal as relaxed in PBEsol+U, with a U of 3.9 eV on Mn, so the longitudinal modes and the highest frequency are less sure than the rest.", "The optical frequencies at Γ are without the shift of the longitudinal modes.", "The zone's boundary is listed only where a wave doubles the cell.", "The dispersion's lines are in the reciprocal axes of the conventional cell, and run from Γ up to the wave that doubles the primitive cell. A point with * is interpolated, which is least sure for the lowest branches, and can make a real mode imaginary. At ζ = 0 the longitudinal modes have their shift for that direction. A mode with * that lies below the lowest calculated one may be the interpolation's own error. The moments make some equivalent directions unlike. Each line is only one of those, and its indices don't say which.", "A negative frequency is an imaginary one.", "Wavevectors q are in the reciprocal axes of the conventional cell. After ≡ comes the shortest equivalent one.", "The remaining notes are on the crystal's structure and ground state.", "In our tests on oxides of divalent Mn or Ni, the gap in r²SCAN with a U was mostly too narrow, by up to 1.8 eV.", "r²SCAN+U can choose the wrong magnetic order, or give one to a crystal that really has none."], "caution": "Some of these results are doubtful; see the notes after them.", "values": {"has_imaginary_modes": true, "most_imaginary_frequency_cm-1": -37, "most_imaginary_at": "q = (0, 1/2, 1) ≡ (1/2, 1/2, 0)", "highest_frequency_cm-1": 1581, "optical_frequencies_at_gamma_cm-1": [-37, 64, 64, 103, 103, 109, 115, 129, 129, 131, 153, 172, 172, 175, 177, 177, 195, 195, 221, 231, 231, 259, 270, 271, 276, 298, 299, 300, 314, 314, 329, 329, 361, 688, 688, 701, 701, 703, 709, 722, 722, 840, 851, 851, 854, 1089, 1101, 1101, 1108, 1404, 1404, 1421, 1421, 1434, 1470, 1489, 1489], "highest_longitudinal_frequency_at_gamma_cm-1": 1580, "frequencies_at_zone_boundary_cm-1": {"q = (0, 1/2, 1) ≡ (1/2, 1/2, 0)": [-37, 43, 87, 95, 106, 110, 123, 128, 134, 137, 142, 151, 163, 170, 182, 182, 193, 197, 200, 207, 211, 223, 224, 235, 242, 242, 266, 276, 280, 294, 295, 310, 316, 327, 329, 363, 691, 693, 696, 698, 701, 718, 718, 720, 841, 850, 853, 855, 1091, 1103, 1103, 1105, 1388, 1393, 1409, 1446, 1463, 1483, 1500, 1581], "q = (1/2, 0, 1/2)": [19, 55, 77, 77, 80, 95, 105, 125, 133, 135, 143, 149, 150, 166, 172, 172, 180, 181, 193, 204, 206, 207, 230, 233, 249, 264, 266, 276, 278, 303, 303, 314, 320, 329, 350, 355, 689, 694, 695, 700, 702, 714, 719, 723, 846, 847, 853, 855, 1090, 1102, 1104, 1105, 1409, 1414, 1416, 1438, 1444, 1482, 1499, 1533], "q = (0, 0, 3/2) ≡ (0, 1, 1/2)": [69, 69, 88, 105, 105, 109, 113, 113, 137, 138, 152, 156, 164, 164, 188, 192, 192, 193, 193, 221, 231, 232, 232, 240, 246, 246, 249, 282, 282, 292, 292, 297, 298, 344, 344, 346, 689, 689, 693, 704, 704, 715, 721, 721, 845, 845, 852, 856, 1091, 1104, 1104, 1105, 1377, 1387, 1387, 1442, 1443, 1539, 1540, 1542]}, "dispersion_cm-1": {"(ζ, 0, 0)": {"ζ = 0": [-37, 0, 0, 0, 64, 68, 103, 103, 109, 115, 129, 131, 131, 153, 172, 175, 177, 177, 179, 195, 213, 221, 231, 247, 259, 271, 272, 276, 298, 300, 309, 314, 325, 329, 361, 366, 688, 688, 701, 701, 703, 709, 722, 723, 840, 851, 852, 854, 1089, 1101, 1101, 1108, 1404, 1420, 1421, 1434, 1455, 1470, 1489, 1580], "ζ = 3/4*": [-39, 66, 85, 96, 102, 103, 110, 118, 132, 142, 147, 161, 169, 173, 177, 181, 186, 194, 196, 208, 215, 218, 225, 233, 239, 247, 252, 281, 286, 290, 300, 305, 317, 322, 344, 363, 686, 692, 695, 701, 704, 715, 720, 722, 841, 851, 852, 857, 1090, 1102, 1104, 1105, 1390, 1394, 1402, 1444, 1456, 1482, 1522, 1571], "ζ = 1*": [-45, 76, 92, 100, 102, 105, 108, 123, 137, 137, 140, 168, 169, 169, 178, 182, 195, 197, 204, 209, 212, 223, 224, 228, 238, 244, 246, 283, 285, 290, 299, 303, 312, 320, 353, 360, 684, 692, 694, 702, 705, 715, 721, 722, 841, 851, 851, 858, 1090, 1103, 1104, 1105, 1386, 1392, 1399, 1445, 1451, 1487, 1534, 1563], "ζ = 3/2": [-37, 43, 87, 95, 106, 110, 123, 128, 134, 137, 142, 151, 163, 170, 182, 182, 193, 197, 200, 207, 211, 223, 224, 235, 242, 242, 266, 276, 280, 294, 295, 310, 316, 327, 329, 363, 691, 693, 696, 698, 701, 718, 718, 720, 841, 850, 853, 855, 1091, 1103, 1103, 1105, 1388, 1393, 1409, 1446, 1463, 1483, 1500, 1581]}, "(ζ, ζ, 0)": {"ζ = 0": [-37, 0, 0, 0, 64, 68, 103, 103, 109, 115, 129, 131, 131, 153, 172, 175, 177, 177, 179, 195, 213, 221, 231, 247, 259, 271, 272, 276, 298, 300, 309, 314, 325, 329, 361, 366, 688, 688, 701, 701, 703, 709, 722, 723, 840, 851, 852, 854, 1089, 1101, 1101, 1108, 1404, 1420, 1421, 1434, 1455, 1470, 1489, 1580], "ζ = 1/3*": [-34, 38, 71, 90, 96, 109, 117, 125, 128, 135, 139, 153, 154, 167, 171, 182, 187, 188, 198, 205, 212, 218, 219, 241, 243, 251, 268, 279, 281, 297, 299, 315, 316, 327, 335, 364, 691, 693, 696, 697, 701, 716, 720, 721, 841, 851, 853, 855, 1090, 1103, 1103, 1106, 1396, 1397, 1411, 1443, 1465, 1477, 1498, 1580], "ζ = 1/2": [-37, 43, 87, 95, 106, 110, 123, 128, 134, 137, 142, 151, 163, 170, 182, 182, 193, 197, 200, 207, 211, 223, 224, 235, 242, 242, 266, 276, 280, 294, 295, 310, 316, 327, 329, 363, 691, 693, 696, 698, 701, 718, 718, 720, 841, 850, 853, 855, 1091, 1103, 1103, 1105, 1388, 1393, 1409, 1446, 1463, 1483, 1500, 1581]}, "(0, 0, ζ)": {"ζ = 0": [0, 0, 0, 26, 64, 64, 103, 103, 115, 118, 129, 129, 142, 155, 172, 172, 177, 177, 185, 195, 195, 221, 231, 231, 260, 270, 271, 285, 298, 299, 314, 314, 329, 329, 361, 371, 688, 688, 701, 701, 703, 709, 722, 722, 848, 851, 851, 859, 1089, 1101, 1101, 1108, 1404, 1404, 1421, 1421, 1434, 1472, 1489, 1489], "ζ = 3/4*": [-19, 68, 85, 86, 97, 106, 110, 121, 131, 138, 142, 146, 158, 170, 173, 180, 186, 192, 195, 197, 200, 215, 225, 227, 244, 245, 256, 280, 284, 288, 308, 313, 315, 330, 358, 360, 684, 691, 696, 702, 704, 714, 722, 723, 843, 851, 852, 859, 1090, 1103, 1103, 1106, 1391, 1401, 1406, 1444, 1454, 1466, 1518, 1549], "ζ = 1*": [-45, 76, 92, 100, 102, 105, 108, 123, 137, 137, 140, 168, 169, 169, 178, 182, 195, 197, 204, 209, 212, 223, 224, 228, 238, 244, 246, 283, 285, 290, 299, 303, 312, 320, 353, 360, 684, 692, 694, 702, 705, 715, 721, 722, 841, 851, 851, 858, 1090, 1103, 1104, 1105, 1386, 1392, 1399, 1445, 1451, 1487, 1534, 1563], "ζ = 3/2": [69, 69, 88, 105, 105, 109, 113, 113, 137, 138, 152, 156, 164, 164, 188, 192, 192, 193, 193, 221, 231, 232, 232, 240, 246, 246, 249, 282, 282, 292, 292, 297, 298, 344, 344, 346, 689, 689, 693, 704, 704, 715, 721, 721, 845, 845, 852, 856, 1091, 1104, 1104, 1105, 1377, 1387, 1387, 1442, 1443, 1539, 1540, 1542]}}, "density_of_states": {"bin_width_cm-1": 100, "percent_of_modes": [7, 23, 19, 10, 0, 0, 6, 7, 7, 0, 2, 5, 0, 2, 8, 3], "percent_imaginary": 0.6}, "mean_frequency_cm-1": null, "zero_point_energy_meV_per_atom": null, "vibrational_entropy_J_per_K_mol_atoms": null, "isochoric_heat_capacity_J_per_K_mol_atoms": null}, "structure": {"cell": {"a": 9.816, "c": 8.2}, "sites": [["Sr", "3a", 0, 0, 0], ["Mn", "9d", 0.5389, 0, 0], ["C", "3b", 0, 0, 0.5], ["C", "9e", 0.4577, 0, 0.5], ["O", "9e", 0.5896, 0, 0.5], ["O", "9e", 0.8688, 0, 0.5], ["O", "18f", 0.0043, 0.207, 0.1828]], "relaxed_in": "r²SCAN+U (U = 1.7 eV on Mn)", "starting_structure": "a calculated one from the Alexandria database"}, "ground_state": {"method": "r²SCAN+U", "program": "our DFT code", "energy_above_hull_meV_per_atom": 20, "magnetic_order": "antiferromagnetic"}, "notes_on_the_results": {"notes": ["There are imaginary modes at 3 of the 6 wavevectors that were calculated. The lowest calculated mode is 37i cm⁻¹ at q = (0, 1/2, 1) ≡ (1/2, 1/2, 0). It has 83% of its kinetic energy on O. O moves furthest. So the crystal would distort at 0 K, unless zero-point motion prevents it. Heat can make such a structure stable, which harmonic phonons can't show.", "The sums over the modes don't count as values, since they need every mode to be real. With every imaginary mode, which is 0.6% of all, taken as a real one of the same size, the sums over the zone give a mean frequency of 537 cm⁻¹, a zero-point energy of 99.9 meV per atom, and at 298 K an entropy of 18.9 and a heat capacity of 15.9 J/(K·mol of atoms). The lowest gap in the spectrum runs from 371 to 683 cm⁻¹.", "The forces are those of its calculated antiferromagnetic order at 0 K."]}, "run_times": {"this_property": ["Our DFT code, r²SCAN+U single point, 282 runs (spin-polarised): from 16 s (40 atoms, 32 k-points) to 72 s (80 atoms, 16 k-points) on 16 vCPUs (AMD EPYC), summing to 2.8 h.", "Our DFT code, PBEsol+U single point (40 atoms, 20 k-points, spin-polarised): 25 s on 4 vCPUs (AMD EPYC).", "Our DFT code, PBEsol+U single point (40 atoms, 108 k-points, spin-polarised): 44 s on 16 vCPUs (AMD EPYC).", "Our DFT code, PBEsol+U relaxation (40 atoms, 20 k-points, spin-polarised, 6 steps): 21 s on 16 vCPUs (AMD EPYC).", "Our DFT code, PBEsol+U single point with band energies, 3 runs (40 atoms, 108 k-points, spin-polarised): from 56 s (bands at 20 k-points) to 1.7 min (bands at 79 k-points) on 16 vCPUs (AMD EPYC), summing to 4.0 min.", "Our DFT code, PBEsol+U DFPT permittivity and Born charges with their ground state (40 atoms, 20 k-points, further k-points of its own for the field's response, spin-polarised): 45 s on 16 vCPUs (AMD EPYC).", "phonopy, phonon spectrum and thermal properties from given force constants (20 atoms): 7 s on 4 vCPUs (AMD EPYC).", "phonopy, phonon density of states from given force constants (20 atoms): 4 s on 4 vCPUs (AMD EPYC).", "phonopy, phonon dispersion from given force constants (20 atoms): 2 s on 4 vCPUs (AMD EPYC).", "Together these used 47 vCPU-hours."]}}